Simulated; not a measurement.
{"material": "amorphous Si₅₉Al₄₁ oxynitride with 22% N", "family": "silicate glasses and oxynitrides", "design": {"base": "Si", "second": "Al", "second_percent": 41, "third": null, "third_percent": 0, "fourth": null, "fourth_percent": 0, "nitrogen": 22}, "nominal_atomic_percent": {"Al": 15.67, "N": 13.59, "O": 48.2, "Si": 22.54}, "method": "One cell of this glass, which learned potentials quenched from the melt and DFT then relaxed. One cell's values scatter about the glass's. Springs kept the hot anions from pairing. So fast a quench leaves more disorder than a real glass has, and the composition may really crystallise or unmix. VASP then calculated the cells in r²SCAN+rVV10 at one k-point, without spin. A cell counts as relaxed if no force is over 0.15 eV/Å. A learned potential proposes how the ions follow a strain or a field, and directions in which it slides are pinned. That can leave one cell's modulus a fifth too high. The moduli are Voigt's averages, an upper bound. Neighbours are counted within 1.32 times the cation's usual distance to its three nearest anions, and their means are over the cations. The mean bond length averages each kind of bond's median. The formation energy is from the elements' crystals and molecules, whose runs had their own cutoff and k-meshes, with no correction. The electrons' responses are plain r²SCAN's. The spectrum is of independent electrons on a finer mesh, with the empty bands raised by HSE06's shift. Tauc's line is fitted where α is 30,000 to 200,000 per cm, and no gap is given where it ends well below the cells' lowest transitions. The index is at 633 nm, from ε∞ in a finite field, with that spectrum's dispersion.", "check_against_measurements": {"summary": "Against measurements on dense films and bulk glasses of oxides and oxynitrides, this method's mean error, and its root-mean-square error in a change, were: density 1% low and 5% (45 cases); Young's modulus 18% low and 21% (29 cases); index 1% high and 3% (34 cases); dielectric constant κ 3% low and 37% (76 cases); Tauc gap 13% low and 23% (31 cases, and 1 with no value). Over amorphous materials of all sorts, they were 1% high and 2% for 50 bond lengths, and 1% high and 13% for 53 coordination numbers. No formation energy or thermal conductivity was compared.", "properties": {"density": {"bar": "met", "least_change_taken_as_resolved": "12%"}, "Young's modulus": {"bar": "missed, with an error in a change of 21% (23% among films), against a bar of 11% and 64% for predicting no change", "least_change_taken_as_resolved": "26%"}, "refractive index": {"bar": "missed, with an error in a change of 4.1% among films, against a bar of 3.5% and 19% for predicting no change", "least_change_taken_as_resolved": "7%"}, "dielectric constant κ": {"bar": "missed, with an error in a change of 37% (45% among films), against a bar of 15% and 90% for predicting no change", "least_change_taken_as_resolved": "57%"}, "Tauc gap": {"bar": "missed, with an error in a change of 23%, against a bar of 9% and 39% for predicting no change", "least_change_taken_as_resolved": "26%"}, "mean bond length": {"bar": "missed, with an error in a change of 2.7% among films, against a bar of 2% and 22% for predicting no change", "least_change_taken_as_resolved": "4%"}, "mean coordination number": {"bar": "missed, with an error in a change of 13% (15% among films), against a bar of 10% and 69% for predicting no change", "least_change_taken_as_resolved": "17%"}}}, "atoms_in_the_cell": {"Al": 15, "N": 13, "O": 47, "Si": 22}, "density_g_per_cm3": 2.759, "youngs_modulus_gpa": 123.797, "mean_coordination": 4.162, "mean_bond_length_angstrom": 1.734, "formation_energy_ev_per_atom": -2.582, "static_dielectric_constant": 6.942, "refractive_index": 1.669, "tauc_gap_ev": 5.531, "bulk_modulus_gpa": 88.843, "shear_modulus_gpa": 48.825, "electronic_dielectric_constant": 2.738, "hse06_gap_between_levels_at_gamma_ev": 4.375, "failures": [], "structure_from_the_learned_potential": {"cubic_cell_side_angstrom": 10.589, "positions_angstrom": {"Al": [[6.683, 7.088, 7.362], [0.98, 2.59, 4.302], [3.157, 10.512, 9.899], [0.963, 1.846, 8.935], [4.547, 8.964, 8.12], [0.995, 4.604, 7.495], [1.175, 9.216, 8.363], [3.318, 0.58, 2.785], [2.454, 2.328, 1.086], [7.079, 0.004, 6.541], [2.14, 5.848, 4.725], [5.86, 7.3, 2.305], [5.407, 8.798, 5.355], [10.191, 6.622, 6.597], [3.281, 3.584, 3.855]], "N": [[10.035, 9.479, 9.121], [1.803, 4.752, 3.362], [3.996, 2.679, 7.871], [5.697, 5.781, 3.24], [9.711, 9.736, 4.266], [3.578, 3.49, 0.193], [2.353, 2.153, 2.934], [3.461, 6.33, 0.004], [2.822, 8.742, 9.445], [5.966, 2.265, 9.791], [2.743, 9.856, 4.013], [5.615, 8.599, 3.469], [1.06, 9.517, 6.46]], "O": [[0.957, 7.529, 0.527], [0.826, 2.084, 0.133], [9.763, 4.977, 7.351], [6.274, 1.312, 7.23], [5.589, 7.027, 5.766], [3.039, 0.613, 0.906], [3.001, 8.364, 1.74], [1.367, 4.638, 0.705], [9.579, 7.176, 5.061], [9.15, 7.162, 10.373], [7.579, 10.347, 2.555], [1.387, 2.853, 7.546], [10.364, 3.262, 2.129], [10.097, 5.784, 1.972], [6.257, 9.023, 7.052], [7.819, 0.555, 9.137], [3.011, 0.844, 6.21], [1.214, 5.839, 6.199], [7.614, 3.892, 3.562], [8.53, 1.542, 4.139], [9.484, 8.113, 2.301], [9.986, 1.546, 8.417], [3.823, 9.034, 6.387], [5.048, 0.59, 2.72], [1.934, 4.976, 8.868], [6.153, 3.825, 1.363], [5.317, 7.361, 8.638], [5.918, 7.316, 0.603], [3.382, 7.175, 4.193], [4.962, 3.249, 3.617], [7.127, 5.411, 7.244], [5.588, 5.001, 9.766], [8.122, 3.38, 8.694], [8.083, 3.257, 6.091], [10.151, 3.619, 4.606], [4.621, 0.05, 8.858], [8.647, 2.272, 0.332], [3.78, 5.069, 5.138], [1.089, 7.707, 3.66], [0.41, 1.209, 5.235], [0.256, 7.379, 8.119], [8.929, 10.485, 6.76], [9.971, 0.727, 1.993], [6.341, 10.39, 4.961], [2.394, 3.108, 5.381], [1.853, 0.385, 8.827], [8.356, 7.58, 7.831]], "Si": [[2.634, 4.843, 10.299], [5.177, 1.654, 8.348], [7.656, 2.146, 9.629], [8.964, 0.291, 3.203], [0.656, 4.659, 2.156], [5.277, 3.602, 0.003], [4.8, 6.189, 4.599], [10.06, 8.125, 3.849], [5.095, 6.496, 10.07], [9.229, 0.168, 8.461], [2.564, 9.983, 5.728], [8.211, 4.258, 7.352], [10.035, 2.08, 1.098], [6.123, 4.12, 2.956], [10.077, 7.148, 1.119], [2.545, 7.743, 0.24], [6.142, 10.196, 3.295], [9.488, 7.884, 8.942], [10.379, 10.416, 5.694], [2.847, 2.353, 6.779], [2.577, 8.351, 3.311], [8.628, 3.125, 4.574]]}}, "structure_relaxed_by_dft": {"cubic_cell_side_angstrom": 10.56, "positions_angstrom": {"Al": [[6.674, 7.061, 7.325], [0.98, 2.58, 4.293], [3.147, 10.49, 9.867], [0.951, 1.843, 8.904], [4.546, 8.932, 8.098], [0.988, 4.605, 7.451], [1.18, 9.172, 8.338], [3.313, 0.596, 2.775], [2.436, 2.336, 1.087], [7.062, 0.024, 6.526], [2.093, 5.886, 4.695], [5.885, 7.28, 2.303], [5.413, 8.783, 5.34], [10.101, 6.62, 6.601], [3.264, 3.606, 3.849]], "N": [[10.009, 9.45, 9.106], [1.799, 4.766, 3.336], [3.957, 2.675, 7.89], [5.672, 5.763, 3.232], [9.695, 9.703, 4.257], [3.567, 3.487, 0.203], [2.329, 2.158, 2.933], [3.46, 6.311, 0.008], [2.823, 8.712, 9.405], [5.939, 2.236, 9.784], [2.733, 9.844, 4.0], [5.615, 8.579, 3.463], [1.064, 9.481, 6.44]], "O": [[0.945, 7.488, 0.504], [0.82, 2.076, 0.126], [9.726, 4.954, 7.346], [6.251, 1.336, 7.2], [5.577, 7.01, 5.757], [3.031, 0.621, 0.901], [2.977, 8.356, 1.72], [1.348, 4.611, 0.686], [9.523, 7.141, 5.032], [9.097, 7.13, 10.327], [7.573, 10.31, 2.531], [1.363, 2.85, 7.518], [10.326, 3.247, 2.124], [10.04, 5.758, 1.951], [6.262, 9.004, 7.039], [7.774, 0.525, 9.105], [3.013, 0.851, 6.198], [1.171, 5.845, 6.169], [7.595, 3.891, 3.573], [8.523, 1.539, 4.11], [9.476, 8.104, 2.282], [9.936, 1.551, 8.402], [3.827, 9.015, 6.372], [5.042, 0.603, 2.706], [1.927, 4.982, 8.827], [6.141, 3.793, 1.377], [5.324, 7.341, 8.617], [5.919, 7.303, 0.602], [3.389, 7.173, 4.173], [4.944, 3.241, 3.648], [7.098, 5.38, 7.215], [5.589, 4.979, 9.746], [8.085, 3.369, 8.698], [8.082, 3.213, 6.092], [10.135, 3.622, 4.592], [4.613, 0.043, 8.827], [8.612, 2.228, 0.35], [3.738, 5.075, 5.128], [1.099, 7.667, 3.675], [0.412, 1.213, 5.237], [0.287, 7.356, 8.111], [8.904, 10.454, 6.742], [9.98, 0.699, 1.987], [6.343, 10.374, 4.945], [2.386, 3.109, 5.369], [1.834, 0.38, 8.801], [8.401, 7.515, 7.732]], "Si": [[2.625, 4.829, 10.259], [5.156, 1.654, 8.329], [7.621, 2.116, 9.617], [8.956, 0.277, 3.188], [0.644, 4.647, 2.144], [5.264, 3.584, 0.015], [4.777, 6.174, 4.591], [10.032, 8.094, 3.837], [5.092, 6.473, 10.045], [9.198, 0.162, 8.444], [2.563, 9.962, 5.714], [8.185, 4.227, 7.345], [10.011, 2.058, 1.098], [6.102, 4.105, 2.966], [10.034, 7.122, 1.099], [2.534, 7.719, 0.227], [6.136, 10.176, 3.278], [9.477, 7.858, 8.912], [10.357, 10.384, 5.685], [2.833, 2.362, 6.766], [2.579, 8.342, 3.296], [8.615, 3.114, 4.565]]}}, "run_times": ["melt and quench on the learned potential PET-MAD-S 1.6 (with VASP's single points, to correct its pressure), 6 runs (97 to 102 atoms): 5,448 to 7,006 s each on 4 vCPUs (AMD EPYC).", "r²SCAN+rVV10 relaxation in VASP, 6 runs (97 to 102 atoms): 291 to 420 s each on 16 vCPUs (AMD EPYC).", "r²SCAN response to a field in VASP, 4 runs (97 to 102 atoms): 725 to 1,833 s each on 16 vCPUs (AMD EPYC, Intel Xeon).", "r²SCAN+rVV10 force constants in VASP, 4 runs (97 to 102 atoms): 434 to 690 s each on 16 vCPUs (AMD EPYC).", "r²SCAN+rVV10 elastic constants in VASP, 6 runs (97 to 102 atoms): 535 to 1,086 s each on 16 vCPUs (AMD EPYC, Intel Xeon).", "HSE06 levels in VASP, 4 runs (97 to 102 atoms): 90 to 132 s each on 16 vCPUs (AMD EPYC).", "r²SCAN optical spectrum in VASP, 4 runs (97 to 102 atoms): 404 to 678 s each on 16 vCPUs (AMD EPYC)."]}